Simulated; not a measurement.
{"formula": "Ba4Bi2S", "space_group": "C2/m", "property": "orbital make-up of the electronic states", "method": {"name": "r²SCAN+rVV10, with Löwdin's projections of the states", "program": "our DFT code", "known_error": "In our tests on 61 crystals, our DFT code and VASP agreed within 0.05 eV on a centre and 1 point on a share nine times in ten, but another choice of orbitals often changes a share by 10 to 60% of itself, and typically moves a centre by 0.1 eV, or by 0.3 for an early metal's d and 0.7 for a metal's p."}, "notes": ["Our DFT code projects the states on free atoms' orbitals, made orthogonal by Löwdin's method, and our own script averages over energy, so counts and shares are approximate.", "A shell's centre is the mean energy of the middle 80% of its filled states, over all its element's atoms, and its marks are the means around their 10% and 90% points. Its count includes its share of the bonds, so a formally empty shell has one too.", "Energies are from the valence-band top, and states are counted down to −17 eV. A shell may have gaps between its marks, so its centre is a mean and needn't be a level. Weight in a distant band can pull a mark far out, and the centre too.", "The shares of the highest filled and the lowest empty state are means over any states that are degenerate with them. Those within 0.3 eV can differ, since a flatter band nearby can outweigh that state.", "The rest of the states lies in shells that aren't named, such as most elements' outer s, or in no orbital, as between the atoms. Most metals' empty p shells aren't projected on, so their neighbours' counts and shares take in part of that weight.", "The empty d shell of Ba is projected on for the shares, and not for the counts.", "The d shell of Ba is wide enough to take in part of the neighbours' states, so its weight in the filled states can be too high.", "These states are calculated without spin–orbit coupling, which would split Ba 5p and Bi 6p, and could mix or swap the make-up of the band edges.", "The remaining notes are on the crystal's structure and ground state.", "The ground state's two gaps alone don't show whether spin–orbit coupling has inverted the bands.", "Without spin–orbit coupling, the gap in r²SCAN+rVV10 of a compound of Pb, Bi or Po can be far wider than the real one, as it is in PbTe and Bi₂Te₃.", "With spin–orbit coupling a gap in r²SCAN+rVV10 is usually too narrow, unless the bands are inverted, so it needn't be nearer the real one than the gap without."], "structure": {"cell": {"a": 13.79, "b": 4.846, "c": 9.322, "beta": 114.98}, "sites": [["Ba", "4i", 0.0767, 0, 0.3762], ["Ba", "4i", 0.3384, 0, 0.9333], ["Bi", "4i", 0.3429, 0, 0.3142], ["S", "2a", 0, 0, 0]], "relaxed_in": "r²SCAN+rVV10", "starting_structure": "a calculated one from the Alexandria database"}, "values": {"filled_shells": {"Ba 5p": {"electrons_per_atom": 6.0, "centre_eV": -13.87, "lower_mark_eV": -14.3, "upper_mark_eV": -13.4}, "Bi 6s": {"electrons_per_atom": 1.8, "centre_eV": -9.55, "lower_mark_eV": -10.0, "upper_mark_eV": -9.4}, "Bi 6p": {"electrons_per_atom": 4.9, "centre_eV": -1.06, "lower_mark_eV": -1.9, "upper_mark_eV": -0.4}, "S 3p": {"electrons_per_atom": 5.5, "centre_eV": -3.09, "lower_mark_eV": -3.3, "upper_mark_eV": -2.4}}, "shares_within_0.3_eV_of_the_valence_band_top_percent": {"Bi 6p": 64, "Ba 5d": 25, "S 3p": 5, "the rest": 5}, "shares_within_0.3_eV_of_the_conduction_band_bottom_percent": {"Ba 5d": 83, "Bi 6p": 4, "Bi 6s": 1, "S 3p": 1, "the rest": 11}, "shares_of_the_highest_filled_state_percent": {"Bi 6p": 64, "Ba 5d": 18, "S 3p": 13, "the rest": 5}, "shares_of_the_lowest_empty_state_percent": {"Ba 5d": 88, "Bi 6s": 1, "Bi 6p": 1, "the rest": 11}}, "ground_state": {"method": "r²SCAN+rVV10", "program": "our DFT code", "energy_above_hull_meV_per_atom": 93, "magnetic_order": "none"}, "notes_on_the_results": {"notes": ["The highest energy at which Ba 5p holds most of the states is −13.56 eV, and the next band begins 1.30 eV above that."]}, "run_times": {"this_property": ["Our DFT code, r²SCAN+rVV10 single point with density of states, 2 runs (7 atoms, 7×7×7 k-mesh, 13×13×13 k-mesh for the density of states): 49 to 50 s each on 16 vCPUs (AMD EPYC).", "Of these, the runs added for the analysis of the shells (methods run: r²SCAN+rVV10) used 13 vCPU-minutes.", "Of these, the runs added for the analysis of the band edges (methods run: r²SCAN+rVV10) used 13 vCPU-minutes.", "A calculation may also rest on runs that weren't added for it."]}}